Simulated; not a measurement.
{"formula": "YScPd", "space_group": "Pnma", "property": "surface energy and work function", "of": {"face": "(1 0 0)", "termination": "Y, with Sc at 0.82 Å beneath it as cut"}, "method": {"name": "r²SCAN on a slab", "program": "our DFT code", "known_error": "In our r²SCAN tests, work functions were 0.2 eV too low on average and up to 0.7 (37 faces of 16 crystals), and five elements' mean surface energies within 21% of measurement; compounds' are untested."}, "notes": ["The surface stress is rough: in our test on one face of a metal, it went from 0.8 to 1.9 N/m with the mesh and the thickness.", "The slab is bare and stoichiometric. A learned potential (PET-OMat) chose its cut and starting positions, from which r²SCAN relaxed it. A reconstruction may have been missed, and no other thickness was tried."], "structure": {"cell": {"a": 6.956, "b": 4.712, "c": 8.386}, "sites": [["Y", "4c", 0.0207, 0.25, 0.1762], ["Sc", "4c", 0.1387, 0.25, 0.5765], ["Pd", "4c", 0.2568, 0.25, 0.903]], "relaxed_in": "r²SCAN", "starting_structure": "a guess, made by putting other elements into another crystal's structure, and relaxing or resizing it with learned potentials", "slab": {"atoms": 24, "thickness_A": 13.9, "surface_cell": {"a": 4.71, "b": 8.39, "gamma": 90.0}}}, "values": {"surface_energy_J_per_m2": 1.35, "work_function_eV": 2.77, "tensile_surface_stress_averaged_over_directions_N_per_m": 2.2, "outer_atoms_move_out_from_slab_middle_A": {"Y": -0.23}}, "ground_state": {"method": "r²SCAN", "program": "our DFT code", "energy_above_hull_meV_per_atom": 0, "magnetic_order": "none"}, "notes_on_the_results": {"notes": ["The cut breaks 15.2 Y–Sc (3.33 to 3.40 Å), 10.1 Y–Pd (3.12 Å), 5.1 Sc–Pd (2.66 Å), 5.1 Sc–Sc (3.30 Å) and 5.1 Y–Y (3.69 Å) bonds per nm², for the two new faces together.", "Another cut of this face gives 1.35 J/m².", "The remaining notes are on the crystal's structure and ground state.", "An estimate puts this formula's other structure higher. It rests on a stored DFT result in VASP's r²SCAN, shifted by a fit to the scale of our DFT code's r²SCAN. Only the shift depends on a structure that a learned potential relaxed."]}, "run_times": {"this_property": ["The learned potential PET-OMat, first guess at the structure, which DFT may not use (12 atoms): 10 s on 4 vCPUs (Intel Xeon).", "The learned potential PET-OMat, screening and relaxations of candidate slabs, 4 runs (at most 112 atoms): from 34 s (1 face) to 3.2 min (13 faces) on 16 vCPUs, summing to 5.5 min.", "Our DFT code, r²SCAN relaxation in a fixed cell, 4 runs (24 atoms, cell with vacuum): from 42 s (32 k-points, 5 steps) to 53 s (40 k-points, 5 steps) on 16 vCPUs (AMD EPYC), summing to 3.2 min.", "Our DFT code, r²SCAN single point, 7 runs: from 20 s (12 atoms, 840 k-points) to 49 s (24 atoms, 84 k-points, cell with vacuum) on 16 vCPUs (AMD EPYC), summing to 3.8 min.", "Together these used 3.4 vCPU-hours.", "These runs were for 4 cuts of its faces together."]}}